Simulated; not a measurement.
{"material": "amorphous SiO₂/largely crystalline HfO₂ with an oxide layer of 50% Al and 50% Zr", "family": "dipole layers between amorphous silica and largely crystalline hafnia", "design": {"dopant": "Al", "codopant": "Zr", "share": 50}, "added_cations_1e14_per_cm2": {"Al": 3.63, "Zr": 3.63}, "method": "Learned potentials made this structure. NEP89 quenched the two films, and PET-MAD relaxed them, and then, with every mass set to 25 u, melted the middle of the stack at 5000 K, held it at 3200 K for 4.5 ps, cooled it to 1400 K in 9 ps and then to 100 K, and relaxed it. r²SCAN at 500 eV (PAW, Γ point, dipole correction) then relaxed it for up to 12 steps, towards 0.12 eV/Å. Atoms tagged 0 stayed where the potentials put them, and those tagged 2 moved as one body. The undoped stacks' and crystalline oxides' values were calculated beforehand in the DFT code, with the same PAW files. A threshold shift is the vacuum step of a blank, which is the same stack with a layer of HfO₂, less this stack's.", "check_against_measurements": "This method missed its check: for six elements, differences between mean shifts were 0.32 V off, where 0.25 was allowed and predicting no change gives 0.44. That supports a large change's direction, and not its size. The other quantities are unchecked. Measured with Al alone, in other stacks: +40 mV for each 10¹⁴/cm² (Suarez-Segovia et al., IEEE Electron Device Letters), and +0.12 V for 0.56 nm of its oxide (Zheng et al., IEEE Transactions on Electron Devices, 2022). No measured shift was compared for Zr.", "limits": "There is no silicon channel, gate metal or fixed charge, and the layer was put at the interface by hand. The potentials have no explicit long-range electrostatics. PET-MAD's energies favour large dipoles more than r²SCAN's do, so it probably exaggerates differences between layers. The slab's free faces can set its gap. The melt's height is fixed by an assumed volume for each oxide, which the added thickness mostly repeats.", "note": "This is one small glass. Its step scatters from glass to glass by 0.6 to 1.2 V, depending on the layer, so only the mean of many is a prediction. A state's shares are as the DFT code divides it among the atoms, and another division would give other shares.", "zero_of_the_shifts": "The blank only adds HfO₂ to HfO₂, which should shift nothing, yet its vacuum step lies 0.26 ± 0.05 V from that of the stack with no layer, for an unknown cause. So the zero of these shifts is unsure by about that much, and those from the blank were mostly more negative than the measured ones.", "threshold_shift_of_all_cells_V": {"mean": 0.092, "standard_error": 0.076, "cells": 128, "mean_from_the_stack_with_no_layer": 0.357}, "r2SCAN": {"vacuum_step_hafnia_less_silica_eV": -1.459, "slab_gap_eV": 3.889, "highest_filled_state_shares": {"O": 0.96, "Si": 0.0, "Hf": 0.04, "Zr": 0.0, "Al": 0.0}, "lowest_empty_state_shares": {"O": 0.35, "Si": 0.0, "Hf": 0.18, "Zr": 0.46, "Al": 0.0}, "threshold_shift_V": 0.064, "largest_force_left_eV_per_angstrom": 0.107, "dopants": {"Al": {"effective_coordination_number": 4.23, "oxygen_bond_angstrom": 1.786, "share_of_its_oxygens_on_Si": 0.27, "share_of_its_oxygens_on_Hf": 0.6}, "Zr": {"effective_coordination_number": 4.87, "oxygen_bond_angstrom": 2.065, "share_of_its_oxygens_on_Si": 0.26, "share_of_its_oxygens_on_Hf": 0.58}}, "Si_O_Si_bridges": 41, "oxygens_on_one_Si": 14, "O_O_bonds": 0}, "structure_from_the_learned_potentials": {"cell_angstrom": [10.5, 10.5, 29.0], "elements": "O O Si O Si O O O O O Si Si O O O O O O O Si O O Si O O O O O Si O O O O Si O Si O Si O O Si O O O Si O O O Si O Si Si Si Si Si O O O O O O O O O Si Si Si Si O Si O Si O O O Hf O O O O O O O Hf Hf O O O O O Hf Hf O O O O O O Hf Hf O O Hf O Hf O O Hf Hf O Hf Hf O O Hf O Hf O O Hf O O O O O O Hf O Hf O O Hf O O O Hf O Hf Hf O O Hf Hf O O O Zr Al Zr Al O O Zr Al O O O Zr Al O O O O O O O", "tags": "1110110010000111110001001100101010111010100110110100000000110000011111112122121211122221112122111121111112211221122212222121222211221112112221121111111111111111111111", "positions_angstrom": [[3.085, 2.614, 13.063], [10.231, 4.184, 9.653], [2.39, 0.355, 9.641], [2.556, 7.418, 8.9], [1.873, 2.091, 12.11], [7.285, 3.759, 12.741], [2.048, 0.667, 8.073], [3.734, 3.728, 6.14], [1.428, 9.613, 10.026], [0.396, 8.59, 7.856], [4.088, 7.032, 8.55], [5.14, 9.681, 7.021], [4.251, 5.845, 7.463], [0.982, 0.925, 12.74], [4.996, 4.093, 11.383], [5.943, 6.323, 12.244], [0.071, 7.463, 10.117], [0.92, 3.429, 12.043], [7.866, 5.01, 7.751], [4.957, 4.532, 6.824], [5.914, 10.472, 8.223], [8.144, 0.004, 9.619], [1.022, 4.642, 8.714], [4.654, 8.32, 7.76], [6.63, 2.01, 10.778], [6.107, 8.914, 10.273], [7.579, 8.41, 8.052], [7.849, 2.363, 8.49], [6.543, 3.54, 11.339], [9.134, 9.117, 5.979], [9.291, 4.774, 15.012], [1.551, 3.405, 7.802], [7.215, 4.377, 10.107], [1.189, 8.236, 9.204], [5.325, 0.104, 12.12], [9.984, 7.265, 11.61], [2.328, 8.213, 14.49], [7.139, 3.821, 8.57], [3.399, 5.814, 12.49], [9.204, 5.132, 5.608], [0.546, 4.594, 11.023], [6.347, 9.361, 5.946], [3.873, 10.435, 6.348], [1.867, 5.05, 10.065], [4.783, 9.54, 11.025], [7.524, 7.031, 5.864], [6.224, 8.453, 13.383], [2.24, 1.666, 10.573], [2.306, 0.413, 6.49], [3.88, 10.278, 9.914], [7.704, 5.474, 6.202], [7.001, 9.549, 9.046], [0.225, 5.644, 5.995], [2.143, 3.384, 6.26], [7.676, 8.526, 6.426], [5.615, 3.677, 8.041], [6.231, 4.824, 5.796], [2.024, 1.841, 5.756], [4.641, 6.416, 9.963], [9.157, 1.749, 11.118], [0.423, 7.21, 5.539], [0.58, 5.734, 7.589], [1.295, 9.807, 5.824], [1.266, 4.502, 5.431], [0.193, 8.676, 6.264], [4.665, 5.682, 11.41], [7.16, 7.195, 12.847], [8.012, 1.585, 9.981], [8.345, 7.413, 11.795], [6.161, 10.126, 13.408], [3.901, 3.337, 16.164], [3.064, 2.771, 17.5], [9.266, 6.899, 21.734], [4.139, 9.303, 17.897], [7.517, 9.651, 23.508], [5.769, 8.362, 23.128], [6.454, 10.198, 17.642], [2.271, 4.379, 21.545], [2.438, 5.98, 17.597], [4.021, 1.969, 23.567], [5.492, 7.525, 19.21], [2.384, 8.019, 18.953], [1.583, 3.435, 17.866], [9.273, 3.12, 23.133], [0.518, 0.535, 22.034], [5.775, 4.37, 21.548], [0.522, 1.969, 23.562], [9.05, 10.442, 17.619], [1.575, 4.665, 15.014], [6.574, 3.184, 18.36], [9.267, 8.363, 23.127], [9.297, 9.694, 19.459], [4.014, 9.653, 23.502], [7.518, 7.211, 23.555], [6.097, 1.757, 16.431], [1.167, 2.053, 15.785], [3.928, 5.689, 19.875], [7.845, 8.275, 19.464], [7.518, 5.78, 22.028], [6.2, 6.224, 15.792], [7.583, 0.485, 19.797], [3.958, 8.44, 11.903], [5.893, 9.404, 19.441], [3.217, 1.153, 17.495], [0.16, 3.724, 16.158], [4.016, 7.213, 23.554], [4.019, 4.408, 23.5], [2.137, 4.831, 19.331], [4.847, 0.144, 16.548], [0.514, 9.654, 23.499], [4.017, 5.782, 22.028], [8.807, 6.522, 18.828], [7.429, 5.495, 19.841], [7.523, 1.967, 23.569], [4.019, 0.535, 22.04], [0.52, 4.41, 23.496], [3.213, 4.25, 14.169], [5.772, 9.621, 21.55], [2.269, 6.901, 21.73], [5.773, 3.117, 23.135], [2.271, 1.649, 21.746], [0.602, 0.184, 19.814], [5.768, 6.895, 21.738], [10.207, 8.007, 18.754], [2.266, 9.625, 21.544], [9.271, 4.374, 21.545], [2.272, 3.121, 23.13], [5.772, 1.646, 21.753], [2.447, 9.992, 19.13], [3.85, 3.394, 18.811], [9.269, 1.65, 21.749], [7.52, 0.532, 22.041], [9.282, 2.386, 17.089], [7.873, 6.68, 16.971], [5.372, 5.323, 17.467], [2.268, 8.365, 23.124], [4.897, 7.714, 16.059], [5.657, 4.603, 19.438], [0.518, 5.784, 22.023], [7.523, 4.407, 23.503], [9.263, 9.624, 21.548], [7.622, 1.449, 17.852], [4.087, 7.225, 17.952], [0.519, 7.214, 23.55], [4.172, 0.146, 19.965], [0.112, 8.285, 12.649], [9.478, 1.006, 12.986], [9.162, 6.37, 15.713], [3.964, 7.575, 13.716], [8.032, 3.738, 14.296], [6.726, 4.185, 15.471], [7.685, 6.66, 14.324], [1.01, 7.47, 17.367], [0.615, 8.613, 14.244], [10.156, 5.738, 17.259], [9.155, 2.362, 14.344], [7.656, 0.138, 13.414], [0.083, 0.536, 16.36], [5.692, 3.481, 16.703], [1.298, 9.635, 17.213], [10.342, 5.711, 11.945], [10.274, 10.14, 14.639], [4.594, 5.694, 14.629], [0.424, 5.641, 19.835], [10.405, 7.604, 15.534], [5.117, 10.264, 14.653]]}, "structure_after_r2SCAN": {"cell_angstrom": [10.5, 10.5, 29.0], "elements": "O O Si O Si O O O O O Si Si O O O O O O O Si O O Si O O O O O Si O O O O Si O Si O Si O O Si O O O Si O O O Si O Si Si Si Si Si O O O O O O O O O Si Si Si Si O Si O Si O O O Hf O O O O O O O Hf Hf O O O O O Hf Hf O O O O O O Hf Hf O O Hf O Hf O O Hf Hf O Hf Hf O O Hf O Hf O O Hf O O O O O O Hf O Hf O O Hf O O O Hf O Hf Hf O O Hf Hf O O O Zr Al Zr Al O O Zr Al O O O Zr Al O O O O O O O", "tags": "1110110010000111110001001100101010111010100110110100000000110000011111112122121211122221112122111121111112211221122212222121222211221112112221121111111111111111111111", "positions_angstrom": [[3.257, 2.616, 12.951], [10.25, 4.18, 9.672], [2.407, 0.344, 9.624], [2.556, 7.418, 8.9], [2.025, 2.105, 12.036], [7.501, 3.84, 12.67], [2.048, 0.667, 8.073], [3.734, 3.728, 6.14], [1.417, 9.621, 10.024], [0.396, 8.59, 7.856], [4.088, 7.032, 8.55], [5.14, 9.681, 7.021], [4.251, 5.845, 7.463], [1.16, 0.897, 12.621], [5.116, 4.152, 11.485], [6.122, 6.414, 12.114], [0.122, 7.382, 10.055], [1.021, 3.414, 12.03], [7.866, 5.01, 7.751], [4.957, 4.532, 6.824], [5.914, 10.472, 8.223], [8.134, 0.004, 9.636], [1.022, 4.642, 8.714], [4.654, 8.32, 7.76], [6.733, 2.062, 10.806], [6.12, 8.884, 10.256], [7.579, 8.41, 8.052], [7.849, 2.363, 8.49], [6.66, 3.594, 11.343], [9.134, 9.117, 5.979], [9.578, 4.866, 14.815], [1.551, 3.405, 7.802], [7.231, 4.43, 10.075], [1.189, 8.236, 9.204], [5.448, 0.167, 12.006], [10.114, 7.256, 11.568], [2.463, 8.236, 14.635], [7.139, 3.821, 8.57], [3.535, 5.902, 12.454], [9.204, 5.132, 5.608], [0.602, 4.577, 11.023], [6.347, 9.361, 5.946], [3.873, 10.435, 6.348], [1.901, 5.037, 10.051], [4.825, 9.555, 11.01], [7.524, 7.031, 5.864], [6.409, 8.536, 13.283], [2.343, 1.708, 10.486], [2.306, 0.413, 6.49], [3.877, 10.218, 9.898], [7.704, 5.474, 6.202], [7.001, 9.549, 9.046], [0.225, 5.644, 5.995], [2.143, 3.384, 6.26], [7.676, 8.526, 6.426], [5.615, 3.677, 8.041], [6.231, 4.824, 5.796], [2.024, 1.841, 5.756], [4.691, 6.434, 9.94], [9.288, 1.771, 11.0], [0.423, 7.21, 5.539], [0.58, 5.734, 7.589], [1.295, 9.807, 5.824], [1.266, 4.502, 5.431], [0.193, 8.676, 6.264], [4.802, 5.753, 11.395], [7.324, 7.292, 12.718], [8.067, 1.593, 9.959], [8.506, 7.554, 11.682], [6.316, 10.199, 13.277], [4.18, 3.415, 15.983], [3.334, 2.916, 17.333], [9.599, 7.07, 21.457], [4.451, 9.43, 17.62], [7.849, 9.823, 23.23], [6.102, 8.534, 22.851], [6.746, 10.372, 17.41], [2.604, 4.55, 21.267], [2.728, 6.134, 17.332], [4.353, 2.14, 23.289], [5.871, 7.638, 18.893], [2.672, 8.179, 18.673], [1.863, 3.591, 17.677], [9.606, 3.292, 22.855], [0.851, 0.706, 21.756], [6.107, 4.542, 21.27], [0.855, 2.14, 23.284], [9.329, 10.611, 17.358], [1.878, 4.848, 14.831], [6.842, 3.318, 18.165], [9.6, 8.535, 22.849], [9.632, 9.844, 19.172], [4.346, 9.824, 23.225], [7.85, 7.383, 23.277], [6.407, 1.915, 16.189], [1.472, 2.228, 15.564], [4.239, 5.89, 19.601], [8.196, 8.425, 19.249], [7.851, 5.951, 21.751], [6.485, 6.314, 15.61], [7.919, 0.643, 19.543], [4.04, 8.515, 11.98], [6.259, 9.514, 19.185], [3.462, 1.301, 17.354], [0.474, 3.9, 15.984], [4.348, 7.385, 23.277], [4.351, 4.58, 23.222], [2.446, 5.025, 19.072], [5.106, 0.363, 16.376], [0.847, 9.826, 23.221], [4.35, 5.954, 21.751], [9.222, 6.647, 18.621], [7.778, 5.655, 19.586], [7.855, 2.138, 23.292], [4.352, 0.706, 21.763], [0.853, 4.581, 23.218], [3.471, 4.295, 13.995], [6.105, 9.793, 21.272], [2.602, 7.073, 21.453], [6.106, 3.289, 22.857], [2.604, 1.821, 21.468], [0.923, 0.35, 19.552], [6.101, 7.067, 21.46], [10.528, 8.191, 18.396], [2.599, 9.796, 21.267], [9.603, 4.546, 21.267], [2.604, 3.292, 22.853], [6.104, 1.817, 21.475], [2.758, 10.152, 18.873], [4.132, 3.569, 18.61], [9.602, 1.821, 21.471], [7.853, 0.704, 21.764], [9.594, 2.579, 16.912], [8.155, 6.736, 16.804], [5.627, 5.43, 17.242], [2.6, 8.537, 22.846], [5.107, 7.768, 15.792], [6.003, 4.809, 19.188], [0.85, 5.956, 21.745], [7.856, 4.579, 23.225], [9.595, 9.796, 21.27], [7.925, 1.614, 17.622], [4.368, 7.375, 17.736], [0.852, 7.385, 23.273], [4.508, 0.272, 19.69], [0.37, 8.269, 12.525], [9.649, 1.049, 12.856], [9.393, 6.451, 15.524], [4.113, 7.62, 13.766], [8.31, 3.807, 14.18], [7.036, 4.309, 15.336], [7.932, 6.738, 14.149], [1.344, 7.653, 16.995], [0.81, 8.714, 14.1], [10.492, 5.863, 17.02], [9.377, 2.399, 14.219], [7.798, 0.246, 13.295], [0.362, 0.722, 16.124], [5.958, 3.612, 16.522], [1.586, 9.834, 16.956], [10.4, 5.699, 11.947], [10.465, 10.227, 14.475], [4.88, 5.708, 14.476], [0.718, 5.835, 19.574], [10.524, 7.75, 15.341], [5.273, 10.352, 14.52]]}, "run_times": ["melt and quench of 2 cells with the learned potential PET-MAD, 64 runs (166 atoms): 2,160 to 4,729 s each on 4 vCPUs (Intel Xeon).", "r²SCAN relaxation, 128 runs (166 atoms): 83 to 837 s each on 16 vCPUs (AMD EPYC, Intel Xeon).", "HSE06 single point, 4 runs (166 atoms): 379 to 714 s each on 16 vCPUs (AMD EPYC, Intel Xeon)."]}